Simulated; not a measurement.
{"formula": "ZrPd3", "space_group": "Pm-3m", "property": "optical response and colour of a metal", "method": {"name": "r²SCAN", "program": "dft", "known_error": "In our tests on 21 metals, its reflectance near 633 nm missed the measured one by 4 percentage points in the median, but by 19 to 28 in copper, TiN and AuAl₂, and in an earlier test by 38 in VN."}, "notes": ["The spectrum is that of independent particles, without local fields or spin–orbit coupling. The free electrons' damping isn't calculated, but taken as 0.1 eV. The transitions between bands are smeared by 0.1 eV, and their lifetimes, which would smooth peaks and dips, are left out.", "A reflectance is a flat surface's at normal incidence, and the colour is that of its mirror reflection in daylight. They and ε are means over polarisations. The film is free-standing and has that mean ε, and the sunlight is AM1.5G. The sphere is far smaller than the wavelength, and a value for a range is a mean over photon energy.", "The lowest plasmon is taken as the first energy at which ε₁ rises through zero with an ε₂ under 2, or under 5 if that zero is sharp. The strongest peak of energy loss can lie far higher. Over 8 eV ε₁ often grazes zero, so the plasmon can be many eV wide, and another zero could have counted. Its energy hasn't been tested against measurement."], "values": {"unscreened_plasma_energy_of_free_electrons_eV": 2.63, "lowest_plasmon_eV": 9.42, "interband_onset_eV": null, "reflectance_percent": {"450 nm": 70, "550 nm": 63, "633 nm": 59, "650 nm": 58}, "permittivity_at_633_nm": {"ε1": 33, "ε2": 36}, "interband_ε2": {"0.5 eV": 7.0, "0.75 eV": 8.8, "1 eV": 14, "1.25 eV": 16, "1.5 eV": 21, "2 eV": 39, "3 eV": 18, "5 eV": 7.8}, "colour_CIELAB": {"L*": 84, "a*": -1, "b*": -5, "C*": 5}, "sunlight_absorbed_by_an_opaque_piece_percent": 43, "daylight_through_a_10_nm_film_percent": 8, "absorption_of_a_small_sphere_in_water_um2_per_um3": {"400 to 700 nm": 7.1, "700 to 1350 nm": 1.7}, "mean_interband_ε2_from_800_to_2500_nm": 13}, "structure": {"cell": {"a": 3.998}, "sites": [["Zr", "1a", 0, 0, 0], ["Pd", "3c", 0, 0.5, 0.5]], "relaxed_in": "r²SCAN", "starting_structure": "a calculated one from the Materials Project"}, "ground_state": {"method": "r²SCAN", "program": "dft", "energy_above_hull_meV_per_atom": 27, "magnetic_order": "none"}, "notes_on_the_results": {"notes": ["The mean ε₁ first rises through zero at 0.44 eV, but with an ε₂ of 15 that is too damped to count as a plasmon. The lowest zero that is sharp, or has little loss, is the plasmon at 9.42 eV.", "Up to 8 eV, the mean ε₂ of the transitions between bands has local peaks of 49 at 2.4 eV and 20 at 3.7 eV. It is already over 1 at 0.3 eV, the lowest energy that is looked at, so no onset is given. A clear window, in which it stays under 1 just above the plasmon, is looked for only where the plasmon lies under 5 eV.", "Between 0.5 and 5 eV, a small sphere of it in water absorbs with its most prominent peak at 3.20 eV, where its cross-section for each volume is 24 μm² per μm³ and ε is −2.8 + 14i. By 5 eV that cross-section has risen further, to 62. The sphere's plasmon needs ε₁ near −3.5 and a small ε₂.", "The remaining notes are on the crystal's structure and ground state.", "The crystal lies 27 meV per atom above another structure of this formula, a measured one (COD 1523504) in space group P6_3/mmc."]}, "run_times": {"this_property": ["r²SCAN single point with independent-particle optics (4 atoms, 11×11×11 k-mesh, 75 bands, k·p interpolation between the k-points): 39 s on 4 vCPUs (Intel Xeon)."]}}